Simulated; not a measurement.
{"formula": "C12H22Si2", "space_group": "P2_1/c", "property": "relaxed structure and formation energy", "method": {"name": "r²SCAN+rVV10", "program": "dft", "known_error": "On molecular and organic crystals with hydrogen in our tests, none with a Hubbard U, it put 14 formation energies 0.1 eV per atom below their measured enthalpies, and made volumes 5% too small, on average. Its competing phases and elements may have used any of our builds. Put on one zero, their energies agreed within 0.13 meV per atom in nine of ten, but about one magnetic run in fifty ended in another state."}, "notes": ["The hull is built from a list of measured and predicted phases of these elements, in the same method. Most of those were relaxed by a learned potential and then loosely by DFT, which in a few left the potential's cell as it was.", "The formation energy leaves out zero-point energy, which matters with so much hydrogen.", "The cohesive energy is relative to free atoms, and not to free molecules.", "An organic compound can lie far above the hull and still keep, since its bonds change only over high barriers.", "The groups are judged by their atoms' distances, and leave out bonds to metals.", "A label such as C1 counts that element's sites, in the structure's order.", "The formation energy is relative to diamond Si, graphite and H₂ molecules.", "Our list of phases has no other structure of this formula, so none was compared.", "In a crystal of molecules, the gap in r²SCAN+rVV10 was typically 35 to 45% narrower than by G₀W₀ in our tests."], "values": {"formation_energy_eV_per_atom": -0.156, "energy_above_hull_meV_per_atom": 77, "cohesive_energy_eV_per_atom": 4.42, "band_gap_eV": 4.55, "gap_is_direct": false, "least_direct_gap_eV": 4.62, "density_g_per_cm3": 1.1, "volume_Å3_per_atom": 9.32, "magnetic_order": "none", "covalent_groups_of_non_metals_per_formula_unit": {"C12H22Si2": 1}, "dimensions_of_bonding": 0, "is_polar": false, "nearest_neighbours_Å": {"C–H": 1.09, "C–C": 1.39, "Si–C": 1.87}, "neighbours": {"Si": "4 C (3 at 1.87 and 1 at 1.88 Å) [SiC₄ tetrahedron]", "C1": "2 C at 1.40 Å (117° apart) and 1 Si at 1.88 Å", "C2, C4 and C6": "3 H at 1.09 Å and 1 Si at 1.87 Å", "C3 and C5": "1 H at 1.09 Å and 2 C at 1.39 to 1.40 Å (C–C–C 121 to 122°)", "H1, H2, H3, H4, H5, H6, H7, H8, H9, H10 and H11": "1 C at 1.09 Å"}, "lowest_mixture_of_other_formulas": [{"formula": "CH4", "space_group": "I-43m", "share_of_atoms": 0.764, "formation_energy_eV_per_atom": -0.258, "structure_is_from": "the Materials Project"}, {"formula": "C", "share_of_atoms": 0.125}, {"formula": "SiC", "space_group": "P6_3mc", "share_of_atoms": 0.111, "formation_energy_eV_per_atom": -0.324, "structure_is_from": "the Materials Project"}], "energy_above_that_mixture_meV_per_atom": 77}, "structure": {"cell": {"a": 6.4, "b": 10.296, "c": 11.477, "beta": 117.49}, "sites": [["Si", "4e", 0.1043, 0.2214, 0.2288], ["C", "4e", 0.0412, 0.096, 0.0978], ["C", "4e", 0.1647, 0.7519, 0.2511], ["C", "4e", 0.1847, 0.546, 0.4804], ["C", "4e", 0.1961, 0.1231, 0.6811], ["C", "4e", 0.2245, 0.0477, 0.0757], ["C", "4e", 0.3469, 0.1605, 0.3873], ["H", "4e", 0.0608, 0.0884, 0.586], ["H", "4e", 0.1279, 0.6736, 0.6764], ["H", "4e", 0.2223, 0.6647, 0.2197], ["H", "4e", 0.2216, 0.049, 0.7547], ["H", "4e", 0.3104, 0.7133, 0.8424], ["H", "4e", 0.3329, 0.5816, 0.4678], ["H", "4e", 0.3035, 0.0659, 0.4137], ["H", "4e", 0.3611, 0.133, 0.6754], ["H", "4e", 0.4029, 0.083, 0.1352], ["H", "4e", 0.3725, 0.2288, 0.4657], ["H", "4e", 0.5141, 0.1513, 0.3837]], "relaxed_in": "r²SCAN+rVV10", "before_relaxation": {"source": "a measured one from the Crystallography Open Database", "space_group": "P2_1/c", "cell": {"a": 6.541, "b": 10.545, "c": 11.686, "beta": 117.79}, "sites": [["Si", "4e", 0.108, 0.2175, 0.2255], ["C", "4e", 0.0431, 0.0936, 0.0973], ["C", "4e", 0.1493, 0.745, 0.249], ["C", "4e", 0.1785, 0.5444, 0.4787], ["C", "4e", 0.1879, 0.1313, 0.673], ["C", "4e", 0.2202, 0.0468, 0.0735], ["C", "4e", 0.3557, 0.1619, 0.3786], ["H", "4e", 0.0575, 0.1019, 0.5924], ["H", "4e", 0.1123, 0.6907, 0.6816], ["H", "4e", 0.1921, 0.6656, 0.2221], ["H", "4e", 0.2258, 0.0668, 0.7403], ["H", "4e", 0.2786, 0.7255, 0.8298], ["H", "4e", 0.3031, 0.5737, 0.4654], ["H", "4e", 0.3141, 0.0823, 0.4059], ["H", "4e", 0.3222, 0.1458, 0.6587], ["H", "4e", 0.3729, 0.0781, 0.1233], ["H", "4e", 0.3929, 0.2261, 0.446], ["H", "4e", 0.4903, 0.1479, 0.3645]]}}, "measured": ["Measured at 173 K: a = 6.541 Å, b = 10.545 Å, c = 11.686 Å and β = 117.79° (Haberecht et al., Acta Crystallographica E, 2002; COD 2201140). The relaxed volume is 5.9% smaller. In the measured cell, the relaxed fractional coordinates put every atom but H within 0.14 Å of its measured place, and every H within 0.32 Å. A measured place of H is often rough, above all where it was found with X-rays, which hardly see H and put it too near the atom that it is bonded to."], "notes_on_the_results": {"notes": ["DFT reaches this structure both by itself and after a learned potential has taken the relaxation's first steps. No distortion of lower symmetry was looked for, except any that an order of spins or orbitals brings, so the crystal may be unstable against one.", "Its volume ends 6% smaller than in the measured structure from which it began. The calculation leaves out thermal and zero-point expansion.", "The strongest bonds, judged by their lengths, form separate Si₂C₁₂H₂₂ groups, and the shortest contact between those is H–H at 2.21 Å. Between atoms other than H it is C–C at 3.77 Å.", "No moments survive from a start with parallel spins.", "The band gap is indirect, from Γ to the zone-boundary point k = (0.5, 0, 0). The least direct gap lies at Γ. Here k is in the reciprocal axes of the conventional cell."]}, "run_times": {"relaxation_and_ground_state": ["The learned potential PET-MAD, first guess at the structure, which DFT may not use (72 atoms): 22 s on 4 vCPUs (AMD EPYC).", "r²SCAN+rVV10 single point, 2 runs (72 atoms, 16 k-points, spin-polarised): 15 to 16 s each on 16 vCPUs (Intel Xeon).", "r²SCAN+rVV10 relaxation, 4 runs (72 atoms): from 12 s to 32 s (both of those: 12 k-points, 7 steps) on 16 vCPUs, summing to 98 s.", "r²SCAN+rVV10 single point with band energies, 2 runs (72 atoms, 16 k-points): 10 s (bands at 19 k-points) and 49 s (bands at 69 k-points) on 16 vCPUs (Intel Xeon).", "Together these used 52 vCPU-minutes."]}}